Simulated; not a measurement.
{"formula": "La2CuGe3", "space_group": "Pmm2", "property": "electric field gradients and quadrupole couplings", "method": {"name": "r²SCAN", "program": "dft", "known_error": "In our tests on 74 crystals, none a known magnet or with a U, 83 quadrupole couplings lay typically 10% from the measured ones, but small ones can be far off, and in four salts with nearly degenerate d orbitals Fe's Mössbauer splittings were mostly 1.6 to 3 times too large."}, "notes": ["The gradients are for atoms at rest. Vzz is the tensor's principal value of largest size. A coupling is the size of eQVzz/h, for the isotope's tabulated quadrupole moment Q (Stone, IAEA, INDC(NDS)-0833, 2021). A site's number counts its element's sites in the structure's order.", "The gradients are those of the magnetic state, whose order, uneven filling of the orbitals or slight distortion can give a site a gradient or an asymmetry that the structure's symmetry forbids. Where it makes a site's atoms differ, the largest is given. An NQR line leaves out the hyperfine field of that order, which would split it."], "caution": "The crystal's structure or ground state is in some doubt; see the notes after the results.", "values": {"sites": {"La1": {"Vzz_1e21_V_per_m2": -1.88, "asymmetry": 0.06, "isotope": "139La", "quadrupole_coupling_size_MHz": 9.37, "highest_NQR_line_MHz": 2.01}, "La2": {"Vzz_1e21_V_per_m2": -1.4, "asymmetry": 0.2, "isotope": "139La", "quadrupole_coupling_size_MHz": 6.97, "highest_NQR_line_MHz": 1.49}, "Cu": {"Vzz_1e21_V_per_m2": 2.5, "asymmetry": 0.71, "Vzz_axis": "along b", "isotope": "63Cu", "quadrupole_coupling_size_MHz": 13.3, "highest_NQR_line_MHz": 7.17}, "Ge1": {"Vzz_1e21_V_per_m2": 11.4, "asymmetry": 0.48, "isotope": "73Ge", "quadrupole_coupling_size_MHz": 53.9, "highest_NQR_line_MHz": 8.81}, "Ge2": {"Vzz_1e21_V_per_m2": -9.11, "asymmetry": 0.62, "isotope": "73Ge", "quadrupole_coupling_size_MHz": 43.2, "highest_NQR_line_MHz": 6.97}, "Ge3": {"Vzz_1e21_V_per_m2": 11.5, "asymmetry": 0.23, "isotope": "73Ge", "quadrupole_coupling_size_MHz": 54.6, "highest_NQR_line_MHz": 9.05}}}, "structure": {"cell": {"a": 4.274, "b": 4.405, "c": 7.23}, "sites": [["La", "1a", 0, 0, 0], ["La", "1c", 0.5, 0, 0.4924], ["Cu", "1b", 0, 0.5, 0.6711], ["Ge", "1b", 0, 0.5, 0.3427], ["Ge", "1d", 0.5, 0.5, 0.1589], ["Ge", "1d", 0.5, 0.5, 0.814]], "relaxed_in": "r²SCAN", "starting_structure": "a calculated one from the Alexandria database"}, "ground_state": {"method": "r²SCAN", "program": "dft", "energy_above_hull_meV_per_atom": 35, "magnetic_order": "ferromagnetic", "kind_of_order_is_decided_in_this_method": false}, "notes_on_the_results": {"notes": ["By Löwdin's projections, Cu's d orbitals hold 9.70 electrons, and dxy + dx²−y² − (dxz + dyz)/2 − dz² is −0.06, with z along the axis of Vzz. These counts move charge from anions to cations, so they compare only between sites with like neighbours, and to about 0.03 electron. A positive imbalance makes Vzz more positive, but uneven p orbitals, which aren't counted, often outweigh it.", "At La1, La2, Ge1, Ge2 and Ge3, a coarser mesh of k-points may change the gradient by up to a quarter, or by 0.04 × 10²¹ V/m² where it is small.", "The remaining notes are on the crystal's structure and ground state.", "The crystal lies 35 meV per atom above another structure of this formula, one from Alexandria in space group Fmmm.", "The magnetic order is undecided, since a rougher run with opposed spins, which are slight within the atomic spheres, ended near or below parallel spins and wasn't followed up. DFT often gives a metal weak moments that the real one lacks, so this one's may not be real."]}, "run_times": {"this_property": ["r²SCAN single point with electric field gradients, 2 runs (6 atoms, spin-polarised): 1.8 min (1,452 k-points) and 3.3 min (2,912 k-points) on 16 vCPUs (Intel Xeon).", "r²SCAN single point (6 atoms, 640 k-points, spin-polarised): 3.9 min on 4 vCPUs (Intel Xeon).", "Together these used 97 vCPU-minutes."]}}